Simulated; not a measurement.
{"formula": "NbMnFe4", "space_group": "F-43m", "property": "magnetic ground state among collinear orders", "method": {"name": "r²SCAN", "program": "dft", "known_error": "On metals of V to Ni other than oxides and halides in our tests, it told rightly whether a magnet has a net moment or is an antiferromagnet in 82 of 96, made strong magnets' net moments 14% too large on average, and gave moments to 13 of 22 that have no magnetic order. Its competing phases and elements may have used one too. Put on one zero, their energies agreed within 0.13 meV per atom in nine of ten, but about one magnetic run in fifty ended in another state."}, "notes": ["The moments are spins alone, and a site's is that within a sphere whose radius is about 0.4 of its atom's shortest bond.", "Moments that are too large can reverse the polarisation's sign, as they do in iron.", "In our tests r²SCAN made most magnetic metals' net moments too large, a few by over half. A weak moment can be several times too large, and even a large one may not be real."], "caution": "Some of these results are doubtful; see the notes after them.", "structure": {"cell": {"a": 6.809}, "sites": [["Nb", "4a", 0, 0, 0], ["Mn", "4c", 0.25, 0.25, 0.25], ["Fe", "16e", 0.6243, 0.6243, 0.6243]], "relaxed_in": "r²SCAN", "starting_structure": "a calculated one from the Alexandria database"}, "values": {"magnetic_order": "ferrimagnetic", "kind_of_order_is_decided_in_this_method": true, "net_moment_μB_per_formula_unit": 11.93, "magnetisation_T": 1.76, "site_moments_μB": {"Nb": -0.97, "Mn": 3.67, "Fe": 2.53}, "spin_polarisation_at_fermi_level_percent": -5, "list_of_orders": [{"order": "parallel spins on Mn and Fe with Nb opposed", "energy_meV_per_magnetic_atom": 0}, {"order": "spins opposed in none of the Fe–Fe pairs at 2.39 Å, half at 2.42 Å and 1/4 of the Fe–Mn pairs at 2.82 Å", "energy_meV_per_magnetic_atom": 162}, {"order": "Fe opposed to Mn (spins opposed in none of the Fe–Fe pairs at 2.39 Å, none at 2.42 Å and all of the Fe–Mn pairs at 2.82 Å)", "energy_meV_per_magnetic_atom": 206}]}, "ground_state": {"method": "r²SCAN", "program": "dft", "energy_above_hull_meV_per_atom": 0}, "notes_on_the_results": {"notes": ["By their coarse meshes of k-points, the list's energies can be several meV off.", "The polarisation is averaged over about 0.1 eV, and is negative since it favours the minority spin.", "This is the lowest state found from 11 collinear starts. The list's distances and energies, per Mn or Fe atom, are from rougher runs with fewer k-points, on the structure relaxed from parallel spins. With the two compared states relaxed and with the full k-points, the best other state whose large spins aren't parallel lies 159 meV per Mn or Fe atom higher. The list leaves out further states, from +208 up."]}}